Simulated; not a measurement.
{"formula": "C15H9BrN2O3S", "space_group": "P-1", "property": "spin–orbit splittings at the band edges", "method": {"name": "r²SCAN with spin–orbit coupling", "program": "dft", "known_error": "In our tests on 11 semiconductors with no atom heavier than tellurium, r²SCAN's split-off energies were typically 5% under the measured ones (in Carrier and Wei, arXiv:cond-mat/0403409), while its gaps are usually too narrow, and its spin splittings have had only one test against measurement (Sakano et al., arXiv:1205.3005)."}, "notes": ["The bands, and so the gap, were made self-consistent with spin–orbit coupling, with no atom moved.", "The crystal has an inversion, which with time reversal keeps every level twofold, so no band's spins are split.", "Coordinates of k are in the reciprocal axes of the conventional cell.", "The remaining notes are on the crystal's structure and ground state.", "In a crystal of molecules, the gap in r²SCAN+rVV10 was typically 35 to 45% narrower than by G₀W₀ in our tests."], "caution": "The crystal's structure or ground state is in some doubt; see the notes after the results.", "structure": {"cell": {"a": 5.522, "b": 7.122, "c": 17.891, "alpha": 100.07, "beta": 91.55, "gamma": 99.61}, "sites": [["C", "2i", 0.0919, 0.0654, 0.2005], ["C", "2i", -0.0221, 0.2287, 0.9304], ["C", "2i", 0.1196, 0.206, 0.2743], ["C", "2i", 0.0474, 0.7912, 0.5929], ["C", "2i", 0.0383, 0.3184, 0.6727], ["C", "2i", 0.1007, 0.7694, 0.4578], ["C", "2i", 0.1496, 0.7678, 0.3816], ["C", "2i", 0.1923, 0.773, 0.1283], ["C", "2i", 0.0918, 0.8442, 0.676], ["C", "2i", 0.1334, 0.3141, 0.5209], ["C", "2i", 0.0749, 0.9333, 0.8597], ["C", "2i", 0.2278, 0.9162, 0.1929], ["C", "2i", 0.1124, 0.0796, 0.9239], ["C", "2i", 0.2697, 0.4025, 0.6524], ["C", "2i", 0.3192, 0.4016, 0.5771], ["H", "2i", 0.117, 0.3544, 0.2657], ["H", "2i", 0.0077, 0.3208, 0.7324], ["H", "2i", 0.0057, 0.3427, 0.9799], ["H", "2i", 0.2938, 0.2076, 0.305], ["H", "2i", 0.3282, 0.8314, 0.3653], ["H", "2i", 0.3637, 0.9123, 0.2369], ["H", "2i", 0.2459, 0.0767, 0.9689], ["H", "2i", 0.4107, 0.468, 0.6968], ["H", "2i", 0.4973, 0.4686, 0.5619], ["O", "2i", 0.3185, 0.4986, 0.0646], ["O", "2i", 0.2946, 0.929, 0.702], ["O", "2i", 0.4617, 0.6099, 0.1807], ["N", "2i", 0.1571, 0.298, 0.4441], ["N", "2i", 0.334, 0.6167, 0.124], ["S", "2i", 0.2904, 0.8636, 0.5383], ["Br", "2i", 0.2537, 0.7277, 0.8572]], "relaxed_in": "r²SCAN+rVV10", "starting_structure": "a measured one from the Crystallography Open Database"}, "values": {"r²SCAN_gap_without_the_coupling_eV": 2.24, "r²SCAN_gap_with_the_coupling_eV": 2.24, "valence_top_at": "near k = (−0.5, 0.25, 0.42)", "conduction_bottom_at": "near k = (0.38, 0.25, −0.17)", "valence_spin_splitting_meV": 0, "valence_spin_splitting_coefficient_α_eV_Å": 0, "conduction_spin_splitting_meV": 0, "conduction_spin_splitting_coefficient_α_eV_Å": 0}, "ground_state": {"method": "r²SCAN+rVV10", "program": "dft", "energy_above_hull_meV_per_atom": 381, "magnetic_order": "none"}, "notes_on_the_results": {"notes": ["Without the coupling, neither edge is a threefold level that lies clear of the other bands, so no split-off energy is given.", "The remaining notes are on the crystal's structure and ground state.", "The crystal's relaxation moved far from the starting structure.", "Its volume ends 6% smaller than in the measured structure from which it began. The calculation leaves out thermal and zero-point expansion."]}, "run_times": {"this_property": ["r²SCAN single point, 2 runs (62 atoms): 14 s (16 k-points) and 37 s (60 k-points) on 16 vCPUs (Intel Xeon).", "r²SCAN single point with band energies, 3 runs (62 atoms, 16 k-points): from 17 s (bands at 15 k-points) to 66 s (bands at 60 k-points) on 16 vCPUs (Intel Xeon), summing to 1.9 min.", "r²SCAN+SOC single point with band energies (62 atoms, 16 k-points, with a search for the band edges over many further k-points): 40 s on 16 vCPUs (Intel Xeon).", "Together these used 55 vCPU-minutes."]}}